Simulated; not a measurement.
{"formula": "DyZrSb", "space_group": "I4/mmm", "property": "relaxed structure and formation energy", "method": {"name": "r²SCAN+rVV10", "program": "our DFT code", "known_error": "On compounds with a large volume per atom in our tests, it missed measured formation enthalpies by 0.06 eV per atom and volumes by 1.7% on average. Its competing phases and elements may have used one too. Put on one zero, their energies agreed within 0.13 meV per atom in nine of ten, but about one magnetic run in fifty ended in another state."}, "notes": ["A learned potential took the relaxation's first steps, and DFT finished it. No distortion of lower symmetry was looked for, except any that an order of spins or orbitals brings, so the crystal may be unstable against one.", "The hull is built from a list of measured and predicted phases of these elements, in the same method. Most of those were relaxed by a learned potential and then loosely by DFT, which in a few left the potential's cell as it was.", "The states at the Fermi level are averaged over about 0.1 eV.", "Our list of phases has no other structure of this formula, so none was compared.", "Dy is calculated as trivalent, with its 4f electrons held in the core, so their moment and levels are left out. Its PAW file is pslibrary's, regenerated with an added f projector that was set by agreement with VASP.", "Holding 4f in the core leaves false steps in formation energy from one lanthanide to the next. The energy above the hull mostly cancels these steps. A frozen 4f shell overstates the lanthanides' contraction. In our r²SCAN tests against measured cells, insulators' volumes were typically 2% too large with Pr or Nd and 1 to 2% too small with Dy to Tm, against 0.5% too large with Y, La or Lu.", "The runs with spin–orbit coupling and without it were VASP's, in r²SCAN, since our DFT code can't add it with our PAW files that hold 4f electrons in the core."], "caution": "Some of these results are doubtful; see the notes after them.", "structure": {"cell": {"a": 4.248, "c": 16.565}, "sites": [["Dy", "4e", 0, 0, 0.1769], ["Zr", "4c", 0, 0.5, 0], ["Sb", "4e", 0, 0, 0.3668]], "relaxed_in": "r²SCAN+rVV10", "before_relaxation": {"source": "a calculated one from the Materials Project", "space_group": "I4/mmm", "cell": {"a": 4.268, "c": 16.619}, "sites": [["Dy", "4e", 0, 0, 0.1763], ["Zr", "4c", 0, 0.5, 0], ["Sb", "4e", 0, 0, 0.3665]]}}, "values": {"formation_energy_eV_per_atom": -0.956, "energy_above_hull_meV_per_atom": 0, "band_gap_eV": 0.0, "states_at_fermi_level_per_eV_per_atom": 0.9, "unenhanced_sommerfeld_coefficient_mJ_per_K2_per_mol_of_atoms": 2.13, "density_g_per_cm3": 8.34, "volume_Å3_per_atom": 24.91, "magnetic_order_without_4f_moments": "antiferromagnetic", "kind_of_order_is_decided_in_this_method": false, "net_moment_without_4f_moments_μB_per_formula_unit": 0.0, "dimensions_of_bonding": 3, "is_polar": false, "nearest_neighbours_Å": {"Zr–Zr": 3.0, "Zr–Sb": 3.06, "Dy–Sb": 3.09}, "neighbours": {"Dy": "5 Sb (4 at 3.09 and 1 at 3.15 Å), 4 Zr at 3.62 Å and 4 Dy at 3.86 Å", "Zr": "4 Zr at 3.00 Å, 4 Sb at 3.06 Å and 4 Dy at 3.62 Å [distorted cuboctahedron]", "Sb": "4 Zr at 3.06 Å and 5 Dy (4 at 3.09 and 1 at 3.15 Å)"}, "lowest_mixture_of_other_formulas": [{"formula": "DySb", "space_group": "Fm-3m", "share_of_atoms": 0.667, "formation_energy_eV_per_atom": -1.394, "structure_is_from": "the Materials Project"}, {"formula": "Zr", "share_of_atoms": 0.333}], "energy_above_that_mixture_meV_per_atom": -27}, "measured": ["The measured magnetic order is ferromagnetic, at 2 K, by neutron diffraction (Morozkin et al., Journal of Alloys and Compounds, 2004). The calculation holds the 4f electrons of Dy in the core, and so leaves out their moments.", "The measured Curie temperature is 45 K, by neutron diffraction (Morozkin et al., Journal of Alloys and Compounds, 2004). The calculation holds the 4f electrons of Dy in the core, and so leaves out their moments.", "A real order can be non-collinear, or repeat over a longer distance than any of the few arrangements that are calculated."], "notes_on_the_results": {"notes": ["The formation energy is relative to hcp Dy (taken without spin, though weak 5d moments would lower it by about 20 meV per atom), ω-Zr (lower in r²SCAN+rVV10 than its usual form) and rhombohedral Sb.", "The relaxed crystal is itself among the listed phases, one from the Materials Project, and the Materials Project or the COD lists a sample in its space group.", "The magnetic order is undecided, since the lowest states are too close to rank with confidence. DFT often gives a metal weak moments, outside its 4f shells, that the real one lacks, so this one's may not be real.", "Its bands and formation energy have no values with spin–orbit coupling, since the run with it ended with other moments than the run without, which may or may not be the coupling's doing. Those runs have no gap, with the coupling or without it."]}, "run_times": {"relaxation_and_ground_state": ["Our DFT code, r²SCAN+rVV10 single point, 10 runs (6 atoms): from 8 s (400 k-points, light settings) to 88 s (576 k-points, spin-polarised) on 4 vCPUs, summing to 4.5 min.", "Our DFT code, r²SCAN+rVV10 single point, 6 runs (spin-polarised): from 8 s (12 atoms, 196 k-points, light settings) to 45 s (12 atoms, 288 k-points) on 16 vCPUs (AMD EPYC), summing to 2.0 min.", "Our DFT code, r²SCAN+rVV10 relaxation (6 atoms, 243 k-points, spin-polarised, 4 steps): 15 s on 16 vCPUs (AMD EPYC).", "Our DFT code, r²SCAN+rVV10 single point (6 atoms, 576 k-points, spin-polarised): 46 s on 4 vCPUs (AMD EPYC).", "Our DFT code, r²SCAN+rVV10 single point with band energies (12 atoms, 288 k-points, bands at 214 k-points, spin-polarised): 85 s on 16 vCPUs (AMD EPYC)."]}}